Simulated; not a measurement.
{"property": "XPS core-level shifts at a defect", "host": "β-Ga₂O₃", "formula": "Ga2O3", "space_group": "C2/m", "defect": "Al on a site of Ga next to Sn on a site of Ga", "symbol": "Al_Ga–Sn_Ga(+1)", "charge": 1, "series": ["Core-level shifts of Al in β-Ga₂O₃", "Core-level shifts of Sn in β-Ga₂O₃", "Core-level shifts of the host's atoms around a guest on a site of Ga next to Sn on a site of Ga in β-Ga₂O₃"], "method": "Every value is calculated by DFT, and not measured, in the plane-wave PAW program VASP 6.6.1. The cell has 170 sites, on a lattice from r²SCAN in our DFT code, with one mean-value k-point, a cutoff of 410 eV, a finer grid for the density than usual and the PAW files Al_GW, Ga_d_GW, O and Sn_d. The start is the lowest state of this charge in an earlier search of many sites, shapes and spins, in r²SCAN and HSE06. Its relaxation is in the meta-GGA r²SCAN, as a closed shell. That state's bonds, charges and core levels are used to choose at most three atoms, within 5.5 Å of the defect. On that structure, r²SCAN, the screened hybrid HSE06 and the GGA PBEsol give each one's binding energy as the difference of two total energies (ΔSCF), without and with a whole core hole. Its electron leaves the cell, the valence electrons relax, and the atoms and the other core electrons are held. The hole has no spin, and there is no spin–orbit coupling. Such an energy holds a constant of the PAW file, so only its shift is given, from a reference in the same supercell. Our own code aligns each cell with the perfect one by its far atoms' core levels, and takes out the potential of a charged defect's images, as Kumagai and Oba's point charges (Phys. Rev. B 89, 195205) in the crystal's calculated static permittivity. Bader charges are from critic2, with the smooth valence density summed in the whole density's basins, so they can differ from all-electron ones. The warm-ups start from neutral atoms' density, which in a charged cell draws a harmless warning from VASP's mixer (BRMIX).", "definitions": "A positive shift is to a higher binding energy. It's that between two peaks of one sample, with one Fermi level, in the limit of few defects. A defect that moves the Fermi level also moves all the peaks together, which isn't counted. A charged defect's own potential is counted, with no screening by free carriers or by a nearby defect of the other sign. The initial-state part is from the Kohn–Sham core level in the ground state, and the screening part is the rest, which is negative where the electrons screen the hole better than at the reference. The final state is the one that an SCF with a closed shell reached, and there are no satellites, widths or intensities. Few atoms lie beside a dilute defect, so a shift doesn't show that its peak could be seen. A small v is a vacancy.", "lab_check": "This method missed its lab check, whose mark was a mean miss of 25%. On 36 shifts of a host's atom with one or two known bonds changed, r²SCAN's mean miss was 0.63 eV, or 56% of the measured shifts' mean size (59% in HSE06 and 52% in PBEsol). Of the 34 that were measured at 0.3 eV or more, it gave 33 the right sign and 1 almost no shift, but it gave the smaller shift of Si–H in silicon the wrong sign. All are lines of O, C, Si, Ge or As, so no metal's line was checked, and none was measured at a lone defect in a bulk crystal. They are of the same bond at a surface, at an interface or in a film, where its strain, screening and charge differ. Our shift was too large in 13 of the 14 where our defect was charged (mostly O–H), and too small in 15 of the 22 where it was neutral. On 6 shifts between two forms of a guest, mostly in heavily doped or implanted samples, r²SCAN's mean miss was 2.55 eV (89%), with every sign right. Most of that miss is from two shifts in SiO₂ between forms of opposite charge, which it made about 2.5 times too large.", "known_error": "In our tests in r²SCAN, a cell about twice as large moved 35 shifts at 16 charged defects by a mean 0.02 eV (1.5% of their mean size) and at most 0.08, and 12 shifts at 6 neutral ones by a mean 0.04 eV (6%) and at most 0.15, at a deep defect in silicon. A cutoff of 600 eV with harder PAW files for the light elements moved 20 shifts by a mean 0.01 eV (0.7%). Like atoms' core levels in the perfect cells differ by up to 0.04 eV, and mostly by under 0.01, so a shift of under 0.1 eV means little. Searching 61 defects again, with three times the random moves, found a lower state at 7 of their 183 stable charges (4%).", "notes": ["In our tests on a few gas molecules, the frozen core of this PAW file for Al put two Al 2p shifts a mean 0.15 eV (12%) off all-electron ΔSCF's in PySCF."], "lines": [{"line": "Al 2p", "atom": "Al1", "which": "the defect's own Al", "neighbours_in_r²SCAN": "6 O at 1.86 to 2.05 Å", "Bader_charge_in_r²SCAN_e": 2.53, "against": "the line of Al_Ga(0) in the same crystal", "shift_eV": {"r²SCAN": 0.47, "HSE06": 0.47, "PBEsol": 0.45}, "agreement_between_methods": "The three methods agree on the sign. They span 0.02 eV, or 4% of their mean size.", "parts_in_r²SCAN_eV": {"initial_state": 0.47, "screening": 0.0}, "alignment_and_images_included_in_r²SCAN_eV": 0.38, "reference_sites_in_r²SCAN": [{"neighbours": "6 O at 1.88 to 2.00 Å", "Bader_charge_e": 2.53}]}, {"line": "Sn 3d", "atom": "Sn2", "which": "the defect's own Sn", "neighbours_in_r²SCAN": "6 O at 2.01 to 2.11 Å", "Bader_charge_in_r²SCAN_e": 2.55, "against": "the line of Sn_Ga(+1) in the same crystal", "shift_eV": {"r²SCAN": 0.03, "HSE06": 0.03, "PBEsol": 0.03}, "agreement_between_methods": "The three methods agree that it's within 0.1 eV of zero. They span 0.00 eV.", "parts_in_r²SCAN_eV": {"initial_state": 0.02, "screening": 0.01}, "alignment_and_images_included_in_r²SCAN_eV": -0.01, "reference_sites_in_r²SCAN": [{"neighbours": "6 O at 2.02 to 2.10 Å", "Bader_charge_e": 2.56}]}, {"line": "O 1s", "atom": "O10", "which": "the O whose bonds the defect changes most, or one of several such, which is on or near a site of its own, 2.1 Å from the nearest part of the defect", "neighbours_in_r²SCAN": "2 Ga at 1.90 to 2.07 Å, 1 Al at 2.05 Å and 1 Sn at 2.11 Å", "Bader_charge_in_r²SCAN_e": -1.37, "against": "the line of O on the same kind of site in the perfect crystal", "shift_eV": {"r²SCAN": 0.74, "HSE06": 0.75, "PBEsol": 0.69}, "shift_from_the_mean_line_of_all_its_sites_eV": {"r²SCAN": 0.84, "HSE06": 0.85, "PBEsol": 0.81}, "agreement_between_methods": "The three methods agree on the sign. They span 0.06 eV, or 8% of their mean size.", "parts_in_r²SCAN_eV": {"initial_state": 0.67, "screening": 0.07}, "alignment_and_images_included_in_r²SCAN_eV": 0.37, "reference_sites_in_r²SCAN": [{"is_this_atom's": true, "share": 0.33, "neighbours": "4 Ga at 1.87 to 2.08 Å", "Bader_charge_e": -1.31, "shift_from_the_mean_eV": 0.1}, {"share": 0.33, "neighbours": "3 Ga at 1.84 to 1.94 Å", "Bader_charge_e": -1.3, "shift_from_the_mean_eV": 0.12}, {"share": 0.33, "neighbours": "3 Ga at 1.84 to 1.94 Å", "Bader_charge_e": -1.3, "shift_from_the_mean_eV": -0.22}]}], "structure_in_r²SCAN": {"shape": "One Al lies on a 6-fold site of Ga, with 6 O at 1.86 to 2.05 Å. One Sn lies on a 6-fold site of Ga, with 6 O at 2.01 to 2.11 Å. Those two atoms are 3.09 Å apart. The site of Ga that holds Al is of kind 2 of 2, which has 6 O at 1.94 to 2.07 Å in the perfect crystal. The site of Ga that holds Sn is of kind 2 of 2, which has 6 O at 1.94 to 2.07 Å in the perfect crystal.", "largest_force_eV_per_Å": 0.02, "triplet_above_the_closed_shell_at_this_structure_and_k_point_eV": 3.58, "nearest_and_most_shifted_atoms": {"columns": "atom, x, y and z (Å from the defect's middle), Bader charge (e), and initial-state shift (eV; Al 2p, Ga 2p, O 1s and Sn 3d) from its own site in the perfect crystal, or for one of the defect's own atoms from its reference", "rows": ["Al1 0.001 1.545 0.013 +2.53 +0.47", "Sn2 0.000 -1.545 -0.013 +2.55 +0.02", "O3 0.340 2.955 -1.143 -1.40 +0.14", "O4 -1.845 1.478 -0.321 -1.39 +0.23", "O5 0.331 0.086 -1.178 -1.38 +0.65", "O6 1.841 1.467 0.647 -1.39 +0.24", "O7 -0.166 2.942 1.366 -1.39 +0.22", "O8 -1.982 -1.560 -0.368 -1.30 +0.72", "O9 0.367 -3.138 -1.211 -1.29 +0.78", "O10 -0.169 0.029 1.384 -1.37 +0.67", "O11 1.952 -1.549 0.667 -1.31 +0.70", "O12 -0.156 -3.089 1.411 -1.31 +0.71", "Ga13 0.015 4.519 -0.021 +2.00 +0.26", "Ga14 1.727 3.004 2.069 +2.00 +0.28", "Ga15 0.011 -4.670 -0.014 +2.00 +0.45", "Ga16 1.768 -0.009 2.102 +1.99 +0.48", "Ga17 1.769 -3.110 2.114 +1.99 +0.46"]}, "references": {"Al_Ga(0)": "One Al lies on a 6-fold site of Ga, with 6 O at 1.88 to 2.00 Å. The site of Ga that holds Al is of kind 2 of 2, which has 6 O at 1.94 to 2.07 Å in the perfect crystal.", "Sn_Ga(+1)": "One Sn lies on a 6-fold site of Ga, with 6 O at 2.02 to 2.10 Å. The site of Ga that holds Sn is of kind 2 of 2, which has 6 O at 1.94 to 2.07 Å in the perfect crystal."}, "primitive_cell_Å": ["0.0000 3.0398 0.0000", "-1.3888 0.0000 5.6410", "6.1283 -1.5199 0.0022"], "supercell_matrix": [[-2, -2, -1], [-4, 1, 0], [1, -1, -2]], "nearest_image_Å": 12.6}, "run_times": ["r²SCAN relaxation in VASP, with core levels and a triplet's single point, 3 runs (170 atoms): 1,281 to 2,228 s each on 16 vCPUs (AMD EPYC).", "r²SCAN relaxation of the perfect cell in VASP, with core levels (170 atoms): 1,010 s on 16 vCPUs (AMD EPYC).", "r²SCAN single point in VASP, and its Bader charges in critic2, 4 runs (170 atoms): 614 to 876 s each on 16 vCPUs (AMD EPYC, Intel Xeon).", "r²SCAN single points without a core hole and with each, in VASP, from a semilocal warm-up, 4 runs (170 atoms): 685 to 1,853 s each on 16 vCPUs (AMD EPYC).", "HSE06 single point without a core hole, in VASP, from a semilocal warm-up, 4 runs (170 atoms): 2,395 to 3,447 s each on 16 vCPUs (AMD EPYC).", "HSE06 single point with a core hole, in VASP, from a semilocal warm-up, 8 runs (170 atoms): 2,234 to 3,707 s each on 16 vCPUs (AMD EPYC, Intel Xeon).", "PBEsol single points without a core hole and with each, in VASP, from a semilocal warm-up, 4 runs (170 atoms): 481 to 1,014 s each on 16 vCPUs (AMD EPYC).", "PBEsol single point without a core hole, in VASP, from a semilocal warm-up (170 atoms): 371 s on 16 vCPUs (AMD EPYC)."]}